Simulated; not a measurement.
{"material": "amorphous AlN", "defect": "Sc in place of Al", "method": "These results are calculated by density functional theory, in the hybrid HSE06 unless a key names another functional. The film is modelled by 6 periodic cells, with no surface, which were chosen from 12 for a low energy and a wide gap. First the learned potential PET-MAD-S 1.6 quenched them from the melt at about 100 K/ps, with springs to keep hot anions from pairing. r²SCAN then aged each by keeping whichever of over 100 local disturbances lowered it, and r²SCAN+rVV10 relaxed it to zero stress. Plain r²SCAN then relaxed its atoms once more. Each site is a random Al atom of a cell. The film only relaxes about the defect, and isn't melted or annealed with it, so an impurity that was there during growth may be bonded otherwise. Our plane-wave PAW DFT code relaxed each charge at fixed volume and spin, first in r²SCAN (500 eV) from distorted starts and from the neighbouring charges' structures, and then in HSE06 (450 eV) from the best of those, at the k-point (¼, ¼, ¼), with Γ too for the band edges. Spin–orbit coupling and zero-point motion are left out. Charged cells have Kumagai and Oba's correction, and vertical levels that of Gake et al., both in our own code, with the film's dielectric constants from perturbation theory in r²SCAN, at Γ in one to three of its cells.", "known_error": "In our tests, mostly on vacancies, H and main-group guests in oxides and nitrides, a site's thermodynamic level in HSE06 moved by 0.05 eV in VASP at the same structures (root mean square), by 0.2 in a cell four times as large, and by 0.2 with 60% more starts, which moved a mean of six sites by 0.1. Most hardly moved, and a few by 1 eV or more. Those starts moved HSE06's vertical levels by 0.4 eV, and formation energies in both HSE06 and r²SCAN by 0.2, apart from two sites in Si₃N₄. Where we compared them, HSE06's gaps of such cells lay from about 1.5 eV under measured ones (SiO₂ and AlN) to about 1 over (Nb₂O₅), so whether a level near an edge is in a real film's gap isn't settled.", "check_against_measurements": "We found no measured level of an identified defect in an amorphous nitride. In HSE06, eleven vertical levels in amorphous oxides were 0.9 eV from measured absorption, photoemission and detrapping energies (root mean square), which misses our bar of 0.6, though an absorption also has the attraction that these leave out. The error in a change was 1.2 eV, against 2.1 for predicting none. HSE06's thermodynamic levels in two silicate glasses failed against redox potentials in melts: under 80% of pairs were in order, and changes were worse than predicting none. A melt compensates each charge and these cells don't, and the errors follow the defect's charge, by about 1 eV for each unit.", "definitions": "A level is the Fermi level at which two relaxed charges are equal in energy, whatever barrier lies between them. A vertical level keeps the atoms of its first charge, and has no attraction between electron and hole. Each method's edges are its own highest filled and lowest empty levels of the same cell with nothing added. They can be tail states, and they and the film's own traps can lie on the miscoordinated atoms that a fast quench leaves. U is the level at which a charge gains an electron less that at which it loses one. It is given only at sites where every carrier is on or beside the defect, and the spin on the Sc changes in both steps with no bond between anions made or broken, so its mean needn't be the difference of the mean levels. A carrier counts as spread if under about half of it lies in a sphere of 15 atoms' volume. So small a cell can't hold a shallow, hydrogen-like state. A state with no unpaired electron is spin-restricted. Each method has its own state of each charge, which is the lowest that it found, except that one with a spread carrier has to be 0.7 eV lower to count, and one with a carrier trapped elsewhere 0.5 eV. Charges that weren't tried can be lower, as the film itself can trap further carriers. A bond is any contact within 0.45 Å of the covalent radii's sum that no third atom bridges at over 80°. Formation energies have the Fermi level at the method's own valence edge, and exchange atoms with hcp Sc and fcc Al. They leave out what the glass itself gained, where undoing the defect shows a gain. If the Sc held all the change, its formal valence would be the charge plus 3. An atom's spin or share is that in its Voronoi cell.", "charges_tried": ["+1", "0", "−1"], "site": "1 of 6", "place_angstrom": [9.34, 7.15, -0.18], "bonds_of_the_Al_that_was_there_in_r2scan": "N at 1.82, N at 1.84, N at 1.87, N at 1.91 Å", "the_host_cells_atoms_by_number_of_bonds_in_r2scan": {"Al": {"3": 3, "4": 49, "5": 2}, "N": {"3": 2, "4": 51, "5": 1}}, "structure_before_relaxing_made_from_the_r2scan_host": {"lattice_angstrom": [[10.972, -0.127, -0.09], [-0.129, 10.337, -0.141], [-0.092, -0.14, 10.443]], "positions_angstrom": {"Al1": [5.47, 5.63, 4.34], "Al2": [7.01, 1.34, 4.86], "Al3": [6.74, 2.03, 1.72], "Al4": [10.19, 6.32, 4.29], "Al5": [3.84, 8.6, 9.27], "Al6": [10.75, 4.83, 9.37], "Al7": [0.8, 8.57, 9.4], "Al8": [9.38, 4.44, 1.67], "Al9": [1.65, 6.93, 5.14], "Al10": [2.84, 5.23, 2.66], "Al11": [7.05, 6.81, 0.55], "Al12": [7.99, 4.62, 7.83], "Al13": [0.64, 9.15, 3.95], "Al14": [5.4, 4.92, 1.94], "Al15": [9.89, 7.21, 7.39], "Al16": [7.62, 1.52, 7.86], "Al17": [5.3, 0.27, 7.46], "Al18": [8.82, 9.22, 3.79], "Al19": [3.38, 9.88, 4.87], "Al20": [5.1, 5.78, 8.97], "Al21": [0.51, 3.76, 3.93], "Al22": [2.85, 6.71, 0.05], "Al23": [0.71, 2.56, 0.64], "Al24": [5.67, 0.58, 10.02], "Al25": [2.01, 1.23, 3.03], "Al26": [10.78, 9.93, 0.9], "Al27": [3.81, 2.55, 0.87], "Al28": [4.61, 7.52, 6.63], "Al29": [10.83, 4.55, 6.49], "Al30": [7.0, 8.49, 8.48], "Al31": [8.34, 4.03, 4.35], "Al32": [1.98, 2.13, 6.27], "Al33": [4.79, 7.89, 2.25], "Al34": [5.08, 0.34, 2.57], "Al35": [6.36, 3.67, 9.68], "Al36": [7.57, 9.3, 1.2], "Al37": [2.52, 3.76, 8.76], "Al38": [2.58, 9.75, 1.14], "Al39": [0.64, 7.19, 1.79], "Al40": [4.37, 2.76, 3.86], "Al41": [7.81, 6.54, 2.83], "Al42": [3.14, 4.66, 5.68], "Al43": [10.6, 0.41, 8.47], "Al44": [9.1, 2.41, 10.29], "Al45": [0.74, 9.64, 6.51], "Al46": [8.67, 9.6, 6.28], "Al47": [2.26, 6.15, 7.94], "Al48": [7.73, 6.75, 5.73], "Al49": [2.4, 0.83, 9.16], "Al50": [5.85, 8.85, 4.79], "Al51": [9.99, 1.54, 5.62], "Al52": [9.47, 1.6, 2.7], "Al53": [5.18, 3.38, 6.76], "N54": [8.71, 6.1, 1.23], "N55": [3.77, 8.3, 0.71], "N56": [3.51, 0.99, 1.84], "N57": [4.13, 0.13, 9.01], "N58": [1.88, 8.89, 5.3], "N59": [8.19, 7.98, 7.05], "N60": [5.94, 7.04, 5.39], "N61": [6.19, 1.79, 6.59], "N62": [10.28, 0.98, 10.23], "N63": [6.8, 0.02, 8.61], "N64": [6.06, 4.54, 7.99], "N65": [1.33, 0.89, 7.56], "N66": [0.32, 3.02, 5.7], "N67": [9.24, 0.91, 7.22], "N68": [8.5, 4.9, 6.07], "N69": [7.76, 8.08, 10.09], "N70": [6.0, 5.39, 0.2], "N71": [1.4, 10.07, 10.19], "N72": [8.68, 7.36, 4.2], "N73": [1.93, 4.93, 4.28], "N74": [0.96, 4.72, 8.14], "N75": [0.52, 7.38, 3.55], "N76": [1.17, 9.91, 2.4], "N77": [2.24, 7.64, 8.94], "N78": [10.5, 3.85, 0.26], "N79": [7.4, 9.87, 4.85], "N80": [2.93, 1.44, 4.68], "N81": [0.0, 6.48, 6.11], "N82": [4.41, 6.22, 2.89], "N83": [2.27, 2.5, 10.09], "N84": [6.92, 4.95, 3.31], "N85": [10.84, 8.04, 0.34], "N86": [8.68, 2.14, 4.41], "N87": [3.38, 5.31, 9.24], "N88": [8.44, 2.71, 1.56], "N89": [4.63, 9.35, 6.15], "N90": [3.94, 3.73, 2.26], "N91": [9.92, 4.64, 3.47], "N92": [5.26, 7.59, 8.43], "N93": [9.4, 5.9, 8.72], "N94": [4.79, 4.11, 5.09], "N95": [5.9, 1.79, 3.42], "N96": [3.23, 3.27, 7.09], "N97": [8.01, 3.02, 8.94], "N98": [3.1, 6.41, 6.32], "N99": [10.26, 9.9, 5.0], "N100": [9.12, 10.03, 2.12], "N101": [0.51, 2.34, 2.6], "N102": [4.54, 9.26, 3.49], "N103": [6.39, 0.22, 1.23], "N104": [1.79, 5.93, 1.28], "N105": [6.67, 7.82, 2.07], "N106": [5.6, 2.51, 0.18], "N107": [10.71, 8.84, 7.85], "Sc108": [9.34, 7.15, -0.18]}}, "gap_in_hse06_ev": 3.72, "gap_in_r2scan_ev": 2.96, "levels": [{"charges": "+1/0", "above_valence_edge_in_hse06_ev": 0.6, "below_conduction_edge_in_hse06_ev": 3.12, "above_valence_edge_in_r2scan_ev": 0.12, "notes_on_hse06": ["Here a carrier lies mainly on the film's atoms beyond the defect's first neighbours at charge +1, in a trap that the film has anyway or that the defect made."]}, {"charges": "0/−1", "above_valence_edge_in_hse06_ev": 3.42, "below_conduction_edge_in_hse06_ev": 0.3, "above_valence_edge_in_r2scan_ev": 2.78}], "vertical_levels": [{"from_charge": "−1", "to_charge": "0", "above_valence_edge_in_hse06_ev": 2.39, "below_conduction_edge_in_hse06_ev": 1.34}], "states_in_hse06": [{"charge": "+1", "unpaired_electrons": 1, "carriers": "some trapped elsewhere in the film", "lowest_of_the_charges_tried_at_fermi_levels": "below 0.60 eV", "formation_energy_in_r2scan_ev": 0.34, "correction_included_in_hse06_ev": 0.32, "bonds_of_the_added_Sc": "N at 1.98, N at 2.00, N at 2.02, N at 2.09 Å", "atoms_with_most_spin": [{"atom": "N71", "spin": 0.7, "from_the_added_atom_angstrom": 4.4, "bonds": "Al at 1.81, Al at 1.83, Al at 1.87 Å"}], "other_minima": [{"uncorrected_energy_over_this_in_hse06_ev": 0.97, "unpaired_electrons": 1}], "unpaired_electrons_tried_in_either_method": [1], "starts": {"HSE06": 3, "r²SCAN": 10}, "largest_force_ev_per_angstrom": 0.022, "relaxed_positions_of_atoms_that_moved_over_0.15_angstrom": {"Al6": [10.76, 4.7, 9.28], "Al26": [10.63, 9.9, 1.07], "Al49": [2.48, 0.94, 9.03], "N62": [10.44, 0.88, 10.28], "N69": [7.61, 8.13, 10.12], "N71": [1.62, 10.06, 10.04], "N85": [10.96, 8.15, 0.41], "N93": [9.45, 5.72, 8.51]}}, {"charge": "0", "unpaired_electrons": 0, "lowest_of_the_charges_tried_at_fermi_levels": "above 0.60 eV and below 3.42 eV", "formation_energy_in_r2scan_ev": 0.46, "bonds_of_the_added_Sc": "N at 1.98, N at 1.99, N at 2.02, N at 2.10 Å", "unpaired_electrons_tried_in_either_method": [0], "starts": {"HSE06": 1, "r²SCAN": 10}, "largest_force_ev_per_angstrom": 0.006, "relaxed_positions_of_atoms_that_moved_over_0.15_angstrom": {"Al6": [10.74, 4.71, 9.28], "N69": [7.62, 8.13, 10.11], "N85": [10.98, 8.09, 0.41], "N93": [9.43, 5.73, 8.51]}}, {"charge": "−1", "unpaired_electrons": 1, "carriers": "on or beside the defect", "lowest_of_the_charges_tried_at_fermi_levels": "above 3.42 eV", "formation_energy_in_r2scan_ev": 3.24, "correction_included_in_hse06_ev": 0.07, "bonds_of_the_added_Sc": "N at 1.99, N at 2.04, N at 2.04, N at 2.17 Å", "atoms_with_most_spin": [{"atom": "Al6", "spin": 0.37, "from_the_added_atom_angstrom": 2.6, "bonds": "N at 1.80, N at 1.82, N at 1.91 Å"}, {"atom": "Sc108", "spin": 0.18}], "unpaired_electrons_tried_in_either_method": [1], "starts": {"HSE06": 1, "r²SCAN": 10}, "largest_force_ev_per_angstrom": 0.034, "relaxed_positions_of_atoms_that_moved_over_0.15_angstrom": {"N68": [8.35, 4.89, 5.95], "N85": [10.95, 8.17, 0.47], "N93": [9.4, 5.64, 8.4], "Sc108": [9.45, 7.13, -0.34]}}]}